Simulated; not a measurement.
{"formula": "Li2In2Se3S", "space_group": "C2", "property": "spin–orbit splittings at the band edges", "method": {"name": "r²SCAN with spin–orbit coupling", "program": "dft", "known_error": "In our tests on 11 semiconductors with no atom heavier than tellurium, r²SCAN's split-off energies were typically 5% under the measured ones (in Carrier and Wei, arXiv:cond-mat/0403409), while its gaps are usually too narrow, and its spin splittings have had only one test against measurement (Sakano et al., arXiv:1205.3005)."}, "notes": ["The bands, and so the gap, were made self-consistent with spin–orbit coupling, with no atom moved.", "The remaining notes are on the crystal's structure and ground state.", "The gap in r²SCAN+rVV10 is typically 20 to 30% too narrow, by our tests."], "structure": {"cell": {"a": 12.918, "b": 5.915, "c": 5.842, "beta": 116.61}, "sites": [["Li", "4c", 0.1182, 0, 0.8547], ["In", "4c", 0.1244, 0.4846, 0.3784], ["Se", "2a", 0, 0.7473, 0], ["Se", "4c", 0.2502, 0.7377, 0.7648], ["S", "2b", 0, 0.2412, 0.5]], "relaxed_in": "r²SCAN+rVV10", "starting_structure": "a calculated one from the Open Quantum Materials Database"}, "values": {"r²SCAN_gap_without_the_coupling_eV": 2.24, "r²SCAN_gap_with_the_coupling_eV": 2.17, "valence_top_at": "Γ", "conduction_bottom_at": "Γ", "valence_split_off_energy_eV": 0.32, "valence_spin_splitting_meV": 0, "valence_spin_splitting_coefficient_α_eV_Å": 0.11, "conduction_spin_splitting_meV": 0, "conduction_spin_splitting_coefficient_α_eV_Å": 0.11}, "ground_state": {"method": "r²SCAN+rVV10", "program": "dft", "energy_above_hull_meV_per_atom": 2, "magnetic_order": "none"}, "notes_on_the_results": {"notes": ["Without the coupling, the valence edge at Γ has three levels within 150 meV. With it, the second pair of levels there lies 99 meV lower than the first, and the third 383 meV lower. That fits one threefold level which the crystal field has split, with a split-off energy of 316 meV, though the levels' orbitals weren't examined.", "Without the coupling, the conduction edge isn't a threefold level that lies clear of the other bands, so it gets no split-off energy.", "Spins at the valence edge: the band's two branches lie within 1 meV of each other. Near Γ they part by 2αk, with a linear coefficient α of 0.11 eV Å along [3 0 2] and 0.06 across it. The spins mix Rashba's pattern with a radial one. Their component along any one axis makes up at most 75% of their squared length, with each direction of k weighted by its splitting squared. But the spin–orbit field that splits the branches keeps less to one axis than the spins do, since they follow it more fully along some axes than along others. The field's share, which is the largest α² over the sum of α² along α's three principal axes, is 67%, and counts as the overall share. Rashba's pattern makes up 67% of the spins' squared length, with the same weights.", "Spins at the conduction edge: the band's two branches lie within 1 meV of each other. Near Γ they part by 2αk, with a linear coefficient α of 0.11 eV Å along [3 0 −1], 0.08 roughly along [1 0 3], and next to nothing at right angles to both. The spins circle round the point at right angles to k, in Rashba's pattern. Their component along any one axis makes up at most 65% of their squared length, with each direction of k weighted by its splitting squared. Rashba's pattern makes up 96% of the spins' squared length, with the same weights."]}, "run_times": {"this_property": ["r²SCAN single point, 2 runs (8 atoms): 18 s (48 k-points) and 29 s (200 k-points) on 4 vCPUs (Intel Xeon).", "r²SCAN single point with band energies, 2 runs (8 atoms, 48 k-points): 13 s (bands at 5 k-points) and 46 s (bands at 106 k-points) on 4 vCPUs (Intel Xeon).", "r²SCAN+SOC single point with band energies (8 atoms, 48 k-points, with a search for the band edges over many further k-points): 40 s on 16 vCPUs (Intel Xeon).", "Together these used 18 vCPU-minutes."]}}